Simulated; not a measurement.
{"material": "amorphous SiO₂/largely crystalline HfO₂ with an oxide layer of 75% Ta and 25% Sn", "family": "dipole layers between amorphous silica and largely crystalline hafnia", "design": {"dopant": "Ta", "codopant": "Sn", "share": 25}, "added_cations_1e14_per_cm2": {"Sn": 1.81, "Ta": 5.44}, "method": "Learned potentials made this structure. NEP89 quenched the two films, and PET-MAD relaxed them, and then, with every mass set to 25 u, melted the middle of the stack at 5000 K, held it at 3200 K for 4.5 ps, cooled it to 1400 K in 9 ps and then to 100 K, and relaxed it. r²SCAN at 500 eV (PAW, Γ point, dipole correction) then relaxed it for up to 12 steps, towards 0.12 eV/Å. Atoms tagged 0 stayed where the potentials put them, and those tagged 2 moved as one body. The undoped stacks' and crystalline oxides' values were calculated beforehand in the DFT code, with the same PAW files. A threshold shift is the vacuum step of a blank, which is the same stack with a layer of HfO₂, less this stack's.", "check_against_measurements": "This method missed its check: for six elements, differences between mean shifts were 0.32 V off, where 0.25 was allowed and predicting no change gives 0.44. That supports a large change's direction, and not its size. The other quantities are unchecked. No measured shift was compared for Sn.", "limits": "There is no silicon channel, gate metal or fixed charge, and the layer was put at the interface by hand. The potentials have no explicit long-range electrostatics. PET-MAD's energies favour large dipoles more than r²SCAN's do, so it probably exaggerates differences between layers. The slab's free faces can set its gap. The melt's height is fixed by an assumed volume for each oxide, which the added thickness mostly repeats.", "note": "This is one small glass. Its step scatters from glass to glass by 0.6 to 1.2 V, depending on the layer, so only the mean of many is a prediction. A state's shares are as the DFT code divides it among the atoms, and another division would give other shares.", "zero_of_the_shifts": "The blank only adds HfO₂ to HfO₂, which should shift nothing, yet its vacuum step lies 0.26 ± 0.05 V from that of the stack with no layer, for an unknown cause. So the zero of these shifts is unsure by about that much, and those from the blank were mostly more negative than the measured ones. This layer's mean shift is negative from the blank and positive from the stack with no layer, so the calculation doesn't show which way it moves a threshold.", "threshold_shift_of_all_cells_V": {"mean": -0.155, "standard_error": 0.073, "cells": 118, "mean_from_the_stack_with_no_layer": 0.145}, "left_out_of_the_mean_because": "the gap was under 0.2 eV", "r2SCAN": {"vacuum_step_hafnia_less_silica_eV": -0.585, "slab_gap_eV": 0.026, "highest_filled_state_shares": {"O": 0.97, "Si": 0.0, "Hf": 0.01, "Ta": 0.02, "Sn": 0.0}, "lowest_empty_state_shares": {"O": 0.55, "Si": 0.03, "Hf": 0.0, "Ta": 0.01, "Sn": 0.42}, "threshold_shift_V": -0.784, "largest_force_left_eV_per_angstrom": 0.502, "dopants": {"Sn": {"effective_coordination_number": 4.51, "oxygen_bond_angstrom": 2.06, "share_of_its_oxygens_on_Si": 0.67, "share_of_its_oxygens_on_Hf": 0.11}, "Ta": {"effective_coordination_number": 4.83, "oxygen_bond_angstrom": 1.917, "share_of_its_oxygens_on_Si": 0.25, "share_of_its_oxygens_on_Hf": 0.38}}, "Si_O_Si_bridges": 44, "oxygens_on_one_Si": 9, "O_O_bonds": 0}, "structure_from_the_learned_potentials": {"cell_angstrom": [10.5, 10.5, 30.0], "elements": "O O Si O O O O Si Si O O Si O O O Si O O Si Si Si O O Si O O O Si O O Si Si O O O O O Si Si O O O Si Si O O Si O O Si O O O O O O O O O Si O Si Si O O O O Si Si O O Si Hf O O O Hf Hf O O O Hf O Hf O Hf Hf O O Hf Hf O O O O Hf O O O O Hf Hf O Hf Hf O O O O O O O O O Hf Hf Hf Hf O O O O O Hf O O Hf O O O O Hf O O O Hf Hf O O O Hf O O O O O O Ta Ta O O O O O O O O Ta Ta O O Ta O O O O Ta O O Sn Sn", "tags": "100010111010110001101101111100110011101101010001000101011110010100001000112212121111212222222122211212122112112211121222122111111112122211221221111111111111111111111111111", "positions_angstrom": [[9.399, 1.702, 11.224], [0.514, 7.755, 8.211], [7.578, 5.099, 6.25], [5.448, 2.96, 7.604], [7.184, 9.046, 13.49], [6.96, 9.418, 6.032], [8.908, 6.985, 12.36], [8.66, 3.064, 11.672], [2.646, 9.808, 10.39], [1.35, 4.02, 5.665], [9.659, 9.43, 12.97], [0.034, 3.964, 6.65], [1.06, 2.372, 10.083], [3.318, 6.627, 14.368], [3.249, 5.728, 5.896], [6.077, 6.374, 8.503], [7.47, 6.648, 5.676], [9.865, 6.204, 9.974], [10.492, 1.137, 10.14], [3.808, 7.034, 6.66], [5.958, 3.241, 10.774], [7.546, 3.464, 10.537], [5.039, 7.69, 5.831], [3.049, 10.037, 13.438], [1.004, 6.286, 11.984], [5.756, 1.624, 10.643], [3.038, 0.253, 11.933], [5.217, 5.811, 11.546], [6.71, 7.757, 7.936], [0.316, 5.029, 7.841], [5.188, 0.626, 9.444], [0.328, 10.211, 13.738], [4.504, 6.445, 8.034], [2.979, 3.756, 7.736], [0.7, 1.292, 13.261], [0.96, 10.391, 10.599], [9.594, 4.4, 11.904], [4.164, 3.02, 8.561], [9.94, 5.969, 11.582], [3.243, 7.289, 18.996], [4.05, 3.232, 5.413], [1.987, 6.105, 9.562], [5.555, 2.891, 5.997], [8.583, 8.278, 13.322], [9.461, 0.794, 8.844], [3.743, 1.508, 8.969], [9.966, 0.881, 7.314], [4.418, 9.863, 10.056], [0.534, 10.145, 7.002], [2.902, 4.169, 6.145], [2.411, 9.718, 8.741], [6.005, 6.244, 10.146], [6.595, 4.036, 5.485], [5.635, 4.28, 12.003], [0.008, 2.388, 7.037], [4.239, 8.971, 13.53], [5.553, 6.777, 12.794], [3.603, 5.891, 11.474], [2.532, 8.283, 11.007], [0.559, 6.25, 8.852], [9.084, 4.483, 6.084], [4.682, 7.462, 13.998], [1.488, 8.949, 7.655], [4.768, 3.839, 9.801], [8.576, 0.774, 6.504], [6.12, 1.372, 5.822], [6.996, 5.216, 7.785], [7.029, 0.372, 6.758], [2.29, 6.699, 11.044], [2.605, 8.134, 6.769], [6.599, 0.377, 8.383], [6.583, 7.89, 6.312], [1.875, 2.045, 19.145], [9.512, 2.646, 15.762], [6.66, 5.565, 24.579], [1.741, 0.317, 22.773], [4.602, 3.832, 20.449], [2.852, 9.064, 23.055], [8.441, 2.035, 21.024], [9.518, 3.815, 22.575], [4.501, 2.008, 17.161], [1.892, 5.635, 19.094], [8.531, 3.631, 18.982], [9.888, 3.841, 20.46], [4.218, 2.067, 24.544], [1.918, 8.999, 19.095], [0.265, 0.314, 24.16], [4.271, 0.318, 22.579], [9.466, 2.066, 24.535], [2.855, 2.067, 23.064], [8.102, 5.564, 23.051], [9.465, 5.57, 24.531], [6.661, 9.06, 24.58], [3.157, 2.141, 20.815], [1.409, 2.065, 24.587], [5.516, 0.311, 24.164], [4.268, 3.814, 22.58], [3.156, 9.135, 20.887], [0.848, 0.289, 19.013], [6.987, 3.812, 22.772], [4.487, 7.242, 20.506], [5.515, 7.312, 24.158], [0.883, 3.811, 18.956], [5.516, 3.813, 24.165], [8.104, 2.064, 23.057], [8.42, 5.47, 20.886], [3.144, 5.482, 20.919], [1.738, 3.815, 22.774], [6.049, 3.558, 18.947], [5.665, 8.848, 20.226], [9.515, 7.314, 22.568], [6.988, 0.313, 22.77], [0.43, 5.62, 20.626], [8.393, 9.162, 20.915], [7.246, 2.0, 19.445], [0.263, 3.815, 24.163], [7.348, 9.264, 19.057], [2.852, 5.566, 23.058], [1.407, 5.567, 24.581], [9.519, 0.318, 22.572], [5.086, 10.105, 16.1], [4.266, 7.312, 22.574], [6.66, 2.061, 24.584], [4.611, 0.291, 20.41], [8.591, 0.408, 18.973], [0.452, 2.067, 20.701], [9.921, 0.277, 20.498], [5.702, 2.035, 20.853], [3.521, 4.013, 18.721], [6.075, 0.4, 18.96], [8.691, 7.726, 14.885], [0.263, 7.314, 24.155], [6.578, 3.234, 16.188], [1.734, 7.315, 22.763], [4.218, 9.062, 24.53], [8.102, 9.063, 23.05], [7.377, 5.389, 18.857], [3.376, 0.42, 18.859], [6.986, 7.314, 22.762], [1.41, 9.061, 24.58], [9.737, 7.303, 20.413], [9.467, 9.065, 24.525], [4.216, 5.567, 24.535], [1.648, 3.615, 14.646], [3.931, 4.413, 15.721], [0.369, 5.917, 14.985], [1.634, 9.268, 13.571], [9.088, 5.965, 15.517], [3.483, 0.434, 16.674], [5.878, 5.562, 17.528], [5.694, 7.702, 15.225], [3.059, 0.628, 14.697], [7.459, 9.027, 17.046], [0.663, 7.357, 18.844], [8.098, 7.336, 19.153], [8.756, 5.675, 17.288], [7.359, 0.763, 15.117], [7.85, 2.594, 14.965], [6.685, 9.389, 15.418], [0.055, 0.063, 15.294], [1.912, 1.762, 16.978], [5.005, 3.885, 17.117], [0.412, 8.994, 20.694], [7.916, 2.639, 13.057], [5.707, 5.667, 20.326], [1.987, 5.636, 17.054], [2.233, 5.316, 15.288], [8.155, 4.694, 14.637], [2.488, 9.405, 17.149], [2.105, 2.411, 11.886], [0.829, 1.928, 15.307]]}, "structure_after_r2SCAN": {"cell_angstrom": [10.5, 10.5, 30.0], "elements": "O O Si O O O O Si Si O O Si O O O Si O O Si Si Si O O Si O O O Si O O Si Si O O O O O Si Si O O O Si Si O O Si O O Si O O O O O O O O O Si O Si Si O O O O Si Si O O Si Hf O O O Hf Hf O O O Hf O Hf O Hf Hf O O Hf Hf O O O O Hf O O O O Hf Hf O Hf Hf O O O O O O O O O Hf Hf Hf Hf O O O O O Hf O O Hf O O O O Hf O O O Hf Hf O O O Hf O O O O O O Ta Ta O O O O O O O O Ta Ta O O Ta O O O O Ta O O Sn Sn", "tags": "100010111010110001101101111100110011101101010001000101011110010100001000112212121111212222222122211212122112112211121222122111111112122211221221111111111111111111111111111", "positions_angstrom": [[9.475, 1.656, 11.251], [0.514, 7.755, 8.211], [7.578, 5.099, 6.25], [5.448, 2.96, 7.604], [7.524, 8.937, 13.438], [6.96, 9.418, 6.032], [9.058, 6.844, 12.346], [8.698, 3.03, 11.67], [2.829, 9.731, 10.322], [1.35, 4.02, 5.665], [10.029, 9.236, 13.008], [0.034, 3.964, 6.65], [1.043, 2.515, 10.066], [3.654, 6.611, 14.339], [3.249, 5.728, 5.896], [6.077, 6.374, 8.503], [7.47, 6.648, 5.676], [9.896, 6.167, 9.972], [10.487, 1.199, 10.084], [3.808, 7.034, 6.66], [5.999, 3.219, 10.765], [7.598, 3.394, 10.515], [5.039, 7.69, 5.831], [3.381, 9.998, 13.486], [1.121, 6.204, 11.937], [5.773, 1.6, 10.643], [3.279, 0.26, 11.946], [5.331, 5.795, 11.538], [6.71, 7.757, 7.936], [0.316, 5.029, 7.841], [5.235, 0.643, 9.413], [0.632, 10.005, 13.855], [4.504, 6.445, 8.034], [2.979, 3.756, 7.736], [0.843, 1.13, 13.315], [1.161, 10.637, 10.678], [9.731, 4.287, 11.831], [4.164, 3.02, 8.561], [10.067, 5.857, 11.553], [3.949, 7.224, 18.888], [4.05, 3.232, 5.413], [2.02, 6.122, 9.52], [5.555, 2.891, 5.997], [8.888, 8.127, 13.321], [9.461, 0.794, 8.844], [3.743, 1.508, 8.969], [9.966, 0.881, 7.314], [4.504, 9.829, 9.988], [0.534, 10.145, 7.002], [2.902, 4.169, 6.145], [2.411, 9.718, 8.741], [6.074, 6.21, 10.128], [6.595, 4.036, 5.485], [5.698, 4.25, 11.992], [0.008, 2.388, 7.037], [4.578, 8.963, 13.45], [5.781, 6.746, 12.744], [3.719, 5.92, 11.445], [2.572, 8.28, 10.987], [0.559, 6.25, 8.852], [9.084, 4.483, 6.084], [5.007, 7.462, 13.985], [1.488, 8.949, 7.655], [4.783, 3.804, 9.815], [8.576, 0.774, 6.504], [6.12, 1.372, 5.822], [6.996, 5.216, 7.785], [7.029, 0.372, 6.758], [2.38, 6.67, 11.005], [2.605, 8.134, 6.769], [6.599, 0.377, 8.383], [6.583, 7.89, 6.312], [2.551, 1.958, 19.156], [10.09, 2.562, 15.651], [7.455, 5.5, 24.493], [2.536, 0.252, 22.687], [5.361, 3.802, 20.378], [3.647, 8.999, 22.969], [9.198, 1.965, 20.913], [10.312, 3.75, 22.488], [5.053, 2.02, 17.163], [2.593, 5.585, 19.021], [9.256, 3.57, 18.899], [10.624, 3.772, 20.389], [5.012, 2.002, 24.457], [2.616, 8.91, 19.052], [1.06, 0.248, 24.074], [5.066, 0.252, 22.493], [10.261, 2.001, 24.448], [3.65, 2.002, 22.978], [8.897, 5.499, 22.965], [10.26, 5.504, 24.444], [7.456, 8.995, 24.493], [3.938, 2.095, 20.69], [2.204, 2.0, 24.501], [6.311, 0.246, 24.078], [5.063, 3.749, 22.494], [3.911, 9.073, 20.782], [1.546, 0.212, 18.941], [7.782, 3.747, 22.686], [5.196, 7.196, 20.419], [6.31, 7.247, 24.071], [1.634, 3.724, 18.913], [6.31, 3.748, 24.079], [8.898, 1.999, 22.971], [9.173, 5.407, 20.771], [3.907, 5.424, 20.823], [2.533, 3.75, 22.688], [6.754, 3.517, 18.845], [6.4, 8.793, 20.148], [10.31, 7.248, 22.482], [7.783, 0.248, 22.684], [1.177, 5.557, 20.544], [9.151, 9.089, 20.814], [7.967, 1.945, 19.352], [1.058, 3.75, 24.076], [8.05, 9.194, 18.988], [3.647, 5.501, 22.971], [2.202, 5.502, 24.495], [10.314, 0.253, 22.486], [5.585, 10.251, 15.845], [5.061, 7.247, 22.487], [7.455, 1.996, 24.497], [5.354, 0.246, 20.329], [9.29, 0.331, 18.872], [1.196, 1.983, 20.665], [10.622, 0.196, 20.416], [6.461, 1.989, 20.766], [4.29, 4.114, 18.603], [6.77, 0.355, 18.866], [9.1, 7.587, 14.859], [1.058, 7.249, 24.068], [7.154, 3.008, 16.216], [2.529, 7.25, 22.676], [5.013, 8.997, 24.443], [8.897, 8.998, 22.963], [8.112, 5.323, 18.798], [4.067, 0.332, 18.761], [7.781, 7.249, 22.676], [2.204, 8.996, 24.493], [10.463, 7.237, 20.329], [10.262, 9.0, 24.439], [5.011, 5.502, 24.449], [2.276, 3.348, 14.375], [4.565, 4.356, 15.581], [0.911, 5.664, 14.797], [1.994, 9.188, 13.572], [9.672, 5.827, 15.441], [4.036, 0.425, 16.692], [6.639, 5.502, 17.351], [6.012, 7.694, 15.211], [3.355, 0.636, 14.666], [7.898, 8.941, 16.976], [1.372, 7.285, 18.742], [8.823, 7.278, 19.045], [9.497, 5.59, 17.217], [8.017, 0.616, 15.048], [8.369, 2.479, 14.943], [7.119, 9.32, 15.375], [0.514, -0.076, 15.395], [2.49, 1.732, 16.95], [5.615, 3.934, 17.079], [1.164, 8.918, 20.613], [7.991, 2.615, 13.049], [6.45, 5.648, 20.184], [2.505, 5.414, 16.93], [2.794, 5.108, 15.189], [8.649, 4.56, 14.646], [3.121, 9.34, 17.054], [1.945, 1.874, 11.805], [1.37, 1.795, 15.33]]}, "run_times": ["melt and quench of 2 cells with the learned potential PET-MAD, 64 runs (171 atoms): 2,475 to 5,397 s each on 4 vCPUs (AMD EPYC, Intel Xeon).", "r²SCAN relaxation, 128 runs (171 atoms): 139 to 2,448 s each on 16 vCPUs (AMD EPYC, Intel Xeon).", "HSE06 single point, 4 runs (171 atoms): 484 to 1,053 s each on 16 vCPUs (AMD EPYC, Intel Xeon)."]}